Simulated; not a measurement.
{"formula": "Ac2SnCl2", "space_group": "P-3m1", "property": "orbital make-up of the electronic states", "method": {"name": "r²SCAN+rVV10, with Löwdin's projections of the states", "program": "our DFT code", "known_error": "In our tests on 61 crystals, our DFT code and VASP agreed within 0.05 eV on a centre and 1 point on a share nine times in ten, but another choice of orbitals often changes a share by 10 to 60% of itself, and typically moves a centre by 0.1 eV, or by 0.3 for an early metal's d and 0.7 for a metal's p."}, "notes": ["Our DFT code projects the states on free atoms' orbitals, made orthogonal by Löwdin's method, and our own script averages over energy, so counts and shares are approximate.", "A shell's centre is the mean energy of the middle 80% of its filled states, over all its element's atoms, and its marks are the means around their 10% and 90% points. Its count includes its share of the bonds, so a formally empty shell has one too.", "Energies are from the valence-band top, and states are counted down to −12 eV, or −17 for Ac 6d, Sn 5s, Sn 5p and Cl 3p. A shell may have gaps between its marks, so its centre is a mean and needn't be a level. Weight in a distant band can pull a mark far out, and the centre too.", "The shares of the highest filled and the lowest empty state are means over any states that are degenerate with them. Those within 0.3 eV can differ, since a flatter band nearby can outweigh that state.", "The rest of the states lies in shells that aren't named, such as most elements' outer s, or in no orbital, as between the atoms. Most metals' empty p shells aren't projected on, so their neighbours' counts and shares take in part of that weight.", "The d shell of Ac is wide enough to take in part of the neighbours' states, so its weight in the filled states can be too high.", "The f shell of Ac is empty in the free atom, so its count is mixed in from other states, and its weight in the filled states depends much on the projection.", "r²SCAN puts the empty f levels of Ac too low, so their share of the lowest empty states can be too high.", "These states are calculated without spin–orbit coupling, which would split Sn 5p."], "caution": "The crystal's structure or ground state is in some doubt; see the notes after the results.", "structure": {"cell": {"a": 4.877, "c": 8.165}, "sites": [["Ac", "2d", "1/3", "2/3", 0.223], ["Sn", "1a", 0, 0, 0], ["Cl", "2d", "1/3", "2/3", 0.6139]], "relaxed_in": "r²SCAN+rVV10", "starting_structure": "a calculated one from the Alexandria database"}, "values": {"filled_shells": {"Ac 6d": {"electrons_per_atom": 1.7, "centre_eV": -2.6, "lower_mark_eV": -6.2, "upper_mark_eV": -0.3}, "Ac 5f": {"electrons_per_atom": 0.3, "centre_eV": -2.99, "lower_mark_eV": -6.0, "upper_mark_eV": -0.3}, "Sn 5s": {"electrons_per_atom": 1.3, "centre_eV": -6.14, "lower_mark_eV": -6.8, "upper_mark_eV": -5.3}, "Sn 5p": {"electrons_per_atom": 3.2, "centre_eV": -0.7, "lower_mark_eV": -3.0, "upper_mark_eV": -0.2}, "Cl 3p": {"electrons_per_atom": 5.3, "centre_eV": -5.33, "lower_mark_eV": -6.1, "upper_mark_eV": -4.7}}, "shares_within_0.3_eV_of_the_valence_band_top_percent": {"Sn 5p": 48, "Ac 6d": 40, "Ac 5f": 8, "Cl 3p": 2, "the rest": 2}, "shares_within_0.3_eV_of_the_conduction_band_bottom_percent": {"Ac 6d": 85, "Cl 3p": 4, "Ac 5f": 4, "Sn 5p": 2, "the rest": 5}, "shares_of_the_highest_filled_state_percent": {"Sn 5p": 49, "Ac 6d": 34, "Ac 5f": 12, "Cl 3p": 5, "the rest": 1}, "shares_of_the_lowest_empty_state_percent": {"Ac 6d": 89, "Cl 3p": 3, "Ac 5f": 2, "the rest": 6}}, "ground_state": {"method": "r²SCAN+rVV10", "program": "our DFT code", "energy_above_hull_meV_per_atom": 12, "magnetic_order": "none"}, "notes_on_the_results": {"notes": ["The remaining notes are on the crystal's structure and ground state.", "At its size, the gap in r²SCAN+rVV10 is typically 20 to 40% too narrow, by our tests, and can be under half the real one."]}, "run_times": {"this_property": ["Our DFT code, r²SCAN+rVV10 single point with density of states (5 atoms, 196 k-points, 1,183-point k-mesh for the density of states): 14 s on 16 vCPUs (Intel Xeon)."]}}